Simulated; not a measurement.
{"series": "XPS lines: the passivants of one bond (at Si89–Si104, one of the stack's own Si–Si bonds) in a stack of SiO₂ on Si(001) (model 3), by the passivant", "what_changes": "the passivant. The atom with the hole differs too, as each member says", "about": "These values are gathered from the members' own records, and the series may have further members that aren't given here. A pair of members is compared in the methods that have both. The methods disagree on it if two put it in opposite orders, each by more than any stated margin, and it's otherwise too close to tell if one is within that margin. Signs are counted likewise. A percentage is null where the mean size is within the margin. Agreement between methods doesn't show that they're right.", "quantities": [{"quantity": "the added atom's F 1s binding energy from the valence edge of Si, in eV, with the defect in charge 0", "methods_and_checks": ["XPS binding energies by ΔSCF in VASP 6.6.1, with plane waves to 420 eV and PAW potentials, in the screened hybrid HSE06, the meta-GGA r²SCAN and the GGA PBEsol, each self-consistent. A binding energy is the total energy with one core electron taken from one atom, less the ground state's, with the atoms held. The valence electrons relax about the hole. The hole is spherical and has no spin, and the other core electrons are frozen, so there are no multiplets, spin–orbit splittings, satellites or widths. The structures were relaxed beforehand in our DFT code's HSE06. The runs have the one k-point (¼, ¼, ¼). The electron leaves the cell, and the hole's periodic images are removed by this study's own solution of Komsa and Pasquarello's model, with the layers' calculated optical permittivities. That leaves a lone hole at its nearest interface, with the thick layer on each side going on for ever, and with any layer of under 8.5 Å between them as it is. No layer has free carriers. The defect has the lowest form that a search found near its site, from starts that were built by rule or proposed by learned potentials. It's named as it was built, and its bonds show what it became. Only a few of the added and near atoms have a hole. Most near ones were picked for a bond to an added atom or for the largest change of their potential in our DFT code, so they aren't typical. Each charge has the spin that a search for lower electronic states found in our DFT code, and keeps it with the hole. Of the charges that stayed at the defect, those given are up to three that HSE06 has lowest as the Fermi level crosses the gap of Si, with the one at its top, and the neutral one of a bare O vacancy. None under −4 was tried, and those over +4 only for some impurities and added protons. The defect's own images are removed by that model too, with static permittivities, and its cell is lined up with the clean stack at the far atoms. Each binding energy is calculated as a difference from the same line in a gas, and put on an absolute scale by the measured F 1s at 694.23 eV in HF (as given in Huang, J. Chem. Theory Comput., 20, 7990, 2024). A shift uses no measured value. The valence edge of Si is its bulk's, at the layer's middle in the clean stack, in each functional's own bands, and a crystal's includes spin–orbit coupling. Its distance from this cell's last filled level is our DFT code's, with r²SCAN's for PBEsol. A measurement from the Fermi level is higher by that level's height over the edge. Against measurements, this study's HSE06 values (r²SCAN's at metals) were off on average by 0.32 eV (28.4%) in 55 shifts of atoms at interfaces or defects (with the right sign in 50 of the 51 of 0.3 eV or more), 0.33 eV (12.1%) in 16 shifts between layers (with the right sign in 16 of the 16 of 0.3 eV or more) and 0.42 eV (42% of a typical shift of 1 eV) in 38 lines counted from another element's or from a metal's Fermi level. Our marks are 25% with nine right signs in ten for each of the first two groups, and 0.5 eV for the third. By those, the first misses. Without GeO₂'s values, whose miss led us to change Ge's PAW file, the first group was 0.29 eV (26.6%) off, and the first misses. 49 more measured values have no calculated one. A measured peak's assignment to a bonding is itself often inferred, and some were measured on another shell, as Ga's and Ge's 3d. As a test of the frozen core, HSE06's shifts between gas molecules were set against all-electron ΔSCF in PySCF: F 1s was, on average over 9 shifts, 0.05 eV (3%) off, mostly too large. Each value is one atom's, in one small model, and atoms of one bonding differ by a few tenths of an eV in a glass. The core is frozen but for the hole."], "members": [{"member": "one of the stack's own Si–Si bonds, with 2 F, 0.6 Å into the Si from interface 1: F210, added, with bonds to one Si", "note": "With the defect in charge 0, Si104 lies 1.5 Å from its own site in the clean stack.", "HSE06": 685.21, "r²SCAN": 685.57, "PBEsol": 685.63}, {"member": "one of the stack's own Si–Si bonds, with F, 0.5 Å into the Si from interface 1: F209, added, with bonds to one Si", "note": "With the defect in charge 0, the passivant has left the defect's own atoms, and bonds to Si125; the named bond is still whole, and another has broken.", "HSE06": 686.1, "r²SCAN": 686.44}], "agreement": {"margin": 0.1, "all methods": {"on_each_member's_sign": {"agree": 2, "disagree": 0}, "on_each_pair's_order": {"agree": 1, "disagree": 0}}, "r²SCAN against HSE06": {"on_each_member's_sign": {"agree": 2, "disagree": 0}, "on_each_pair's_order": {"agree": 1, "disagree": 0}, "mean_difference": 0.35, "mean_absolute_difference_as_percent_of_the_mean_size": 0.1, "mean_absolute_difference_in_changes_between_members_as_percent_of_their_mean_size": 2.2}}}, {"quantity": "the change that the defect makes in an atom's O 1s binding energy, in eV, with the defect in charge 0", "methods_and_checks": ["XPS binding energies by ΔSCF in VASP 6.6.1, with plane waves to 420 eV and PAW potentials, in the screened hybrid HSE06, the meta-GGA r²SCAN and the GGA PBEsol, each self-consistent. A binding energy is the total energy with one core electron taken from one atom, less the ground state's, with the atoms held. The valence electrons relax about the hole. The hole is spherical and has no spin, and the other core electrons are frozen, so there are no multiplets, spin–orbit splittings, satellites or widths. The structures were relaxed beforehand in our DFT code's HSE06. The runs have the one k-point (¼, ¼, ¼). The electron leaves the cell, and the hole's periodic images are removed by this study's own solution of Komsa and Pasquarello's model, with the layers' calculated optical permittivities. That leaves a lone hole at its nearest interface, with the thick layer on each side going on for ever, and with any layer of under 8.5 Å between them as it is. No layer has free carriers. The defect has the lowest form that a search found near its site, from starts that were built by rule or proposed by learned potentials. It's named as it was built, and its bonds show what it became. Only a few of the added and near atoms have a hole. Most near ones were picked for a bond to an added atom or for the largest change of their potential in our DFT code, so they aren't typical. Each charge has the spin that a search for lower electronic states found in our DFT code, and keeps it with the hole. Of the charges that stayed at the defect, those given are up to three that HSE06 has lowest as the Fermi level crosses the gap of Si, with the one at its top, and the neutral one of a bare O vacancy. None under −4 was tried, and those over +4 only for some impurities and added protons. The defect's own images are removed by that model too, with static permittivities, and its cell is lined up with the clean stack at the far atoms. Each binding energy is calculated as a difference from the same line in a gas, and put on an absolute scale by the measured O 1s at 539.9 eV in H₂O (as given in Huang, J. Chem. Theory Comput., 20, 7990, 2024). A shift uses no measured value. The valence edge of Si is its bulk's, at the layer's middle in the clean stack, in each functional's own bands, and a crystal's includes spin–orbit coupling. Its distance from this cell's last filled level is our DFT code's, with r²SCAN's for PBEsol. A measurement from the Fermi level is higher by that level's height over the edge. Against measurements, this study's HSE06 values (r²SCAN's at metals) were off on average by 0.32 eV (28.4%) in 55 shifts of atoms at interfaces or defects (with the right sign in 50 of the 51 of 0.3 eV or more), 0.33 eV (12.1%) in 16 shifts between layers (with the right sign in 16 of the 16 of 0.3 eV or more) and 0.42 eV (42% of a typical shift of 1 eV) in 38 lines counted from another element's or from a metal's Fermi level. Our marks are 25% with nine right signs in ten for each of the first two groups, and 0.5 eV for the third. By those, the first misses. Without GeO₂'s values, whose miss led us to change Ge's PAW file, the first group was 0.29 eV (26.6%) off, and the first misses. 49 more measured values have no calculated one. A measured peak's assignment to a bonding is itself often inferred, and some were measured on another shell, as Ga's and Ge's 3d. Of the shifts in the first two groups, O's 12 were 0.50 eV (32.1%) off. As a test of the frozen core, HSE06's shifts between gas molecules were set against all-electron ΔSCF in PySCF: O 1s was, on average over 15 shifts, 0.02 eV (1%) off. Each value is one atom's, in one small model, and atoms of one bonding differ by a few tenths of an eV in a glass. The core is frozen but for the hole."], "members": [{"member": "one of the stack's own Si–Si bonds, with 2 F, 0.6 Å into the Si from interface 1: O144, 1.6 Å from the defect's centre, with bonds to two Si", "note": "With the defect in charge 0, Si104 lies 1.5 Å from its own site in the clean stack.", "HSE06": 0.52, "r²SCAN": 0.53, "PBEsol": 0.48}, {"member": "one of the stack's own Si–Si bonds, with 2 H, 0.6 Å into the Si from interface 1: O196, 1.6 Å from the defect's centre, with bonds to two Si", "note": "With the defect in charge 0, Si104 lies 1.6 Å from its own site in the clean stack.", "HSE06": -0.02, "r²SCAN": -0.02, "PBEsol": -0.02}, {"member": "one of the stack's own Si–Si bonds, with F, 0.5 Å into the Si from interface 1: O200, 5.3 Å from the defect's centre, with bonds to two Si", "note": "With the defect in charge 0, the passivant has left the defect's own atoms, and bonds to Si125; the named bond is still whole, and another has broken.", "HSE06": -0.09, "r²SCAN": -0.09, "PBEsol": -0.08}, {"member": "one of the stack's own Si–Si bonds, with H, 0.5 Å into the Si from interface 1: O107, 3.9 Å from the defect's centre, with bonds to two Si", "note": "With the defect in charge 0, the passivant has left the defect's own atoms, and bonds to Si125; the named bond is still whole, and another has broken.", "HSE06": 0.02, "r²SCAN": 0.02, "PBEsol": 0.02}, {"member": "one of the stack's own Si–Si bonds, with NH, 1.2 Å into the Si from interface 1: O107, 2.5 Å from the defect's centre, with bonds to two Si", "HSE06": 0.13, "r²SCAN": 0.13, "PBEsol": 0.13}, {"member": "one of the stack's own Si–Si bonds, with O, 1.5 Å into the Si from interface 1: O144, 2.3 Å from the defect's centre, with bonds to two Si", "HSE06": 0.31, "r²SCAN": 0.32, "PBEsol": 0.29}, {"member": "one of the stack's own Si–Si bonds, with S, 1.5 Å into the Si from interface 1: O144, 2.5 Å from the defect's centre, with bonds to two Si", "HSE06": 0.43, "r²SCAN": 0.43, "PBEsol": 0.4}], "agreement": {"margin": 0.1, "all methods": {"on_each_member's_sign": {"agree": 4, "disagree": 0, "too_close_to_tell": 3}, "on_each_pair's_order": {"agree": 17, "disagree": 0, "too_close_to_tell": 4}}, "r²SCAN against HSE06": {"on_each_member's_sign": {"agree": 4, "disagree": 0, "too_close_to_tell": 3}, "on_each_pair's_order": {"agree": 18, "disagree": 0, "too_close_to_tell": 3}, "mean_difference": 0.00286, "mean_absolute_difference_as_percent_of_the_mean_size": 1.3, "mean_absolute_difference_in_changes_between_members_as_percent_of_their_mean_size": 1.7}, "PBEsol against HSE06": {"on_each_member's_sign": {"agree": 4, "disagree": 0, "too_close_to_tell": 3}, "on_each_pair's_order": {"agree": 17, "disagree": 0, "too_close_to_tell": 4}, "mean_difference": -0.0114, "mean_absolute_difference_as_percent_of_the_mean_size": 6.6, "mean_absolute_difference_in_changes_between_members_as_percent_of_their_mean_size": 7.6}}}, {"quantity": "the change that the defect makes in an atom's Si 2p binding energy, in eV, with the defect in charge 0", "methods_and_checks": ["XPS binding energies by ΔSCF in VASP 6.6.1, with plane waves to 420 eV and PAW potentials, in the screened hybrid HSE06, the meta-GGA r²SCAN and the GGA PBEsol, each self-consistent. A binding energy is the total energy with one core electron taken from one atom, less the ground state's, with the atoms held. The valence electrons relax about the hole. The hole is spherical and has no spin, and the other core electrons are frozen, so there are no multiplets, spin–orbit splittings, satellites or widths. The structures were relaxed beforehand in our DFT code's HSE06. The runs have the one k-point (¼, ¼, ¼). The electron leaves the cell, and the hole's periodic images are removed by this study's own solution of Komsa and Pasquarello's model, with the layers' calculated optical permittivities. That leaves a lone hole at its nearest interface, with the thick layer on each side going on for ever, and with any layer of under 8.5 Å between them as it is. No layer has free carriers. The defect has the lowest form that a search found near its site, from starts that were built by rule or proposed by learned potentials. It's named as it was built, and its bonds show what it became. Only a few of the added and near atoms have a hole. Most near ones were picked for a bond to an added atom or for the largest change of their potential in our DFT code, so they aren't typical. Each charge has the spin that a search for lower electronic states found in our DFT code, and keeps it with the hole. Of the charges that stayed at the defect, those given are up to three that HSE06 has lowest as the Fermi level crosses the gap of Si, with the one at its top, and the neutral one of a bare O vacancy. None under −4 was tried, and those over +4 only for some impurities and added protons. The defect's own images are removed by that model too, with static permittivities, and its cell is lined up with the clean stack at the far atoms. Each binding energy is calculated as a difference from the same line in a gas, and put on an absolute scale by the measured Si 2p at 107.3 eV in SiH₄ (as given in Ozaki, arXiv:1607.05544, 2016). A shift uses no measured value. The valence edge of Si is its bulk's, at the layer's middle in the clean stack, in each functional's own bands, and a crystal's includes spin–orbit coupling. Its distance from this cell's last filled level is our DFT code's, with r²SCAN's for PBEsol. A measurement from the Fermi level is higher by that level's height over the edge. Against measurements, this study's HSE06 values (r²SCAN's at metals) were off on average by 0.32 eV (28.4%) in 55 shifts of atoms at interfaces or defects (with the right sign in 50 of the 51 of 0.3 eV or more), 0.33 eV (12.1%) in 16 shifts between layers (with the right sign in 16 of the 16 of 0.3 eV or more) and 0.42 eV (42% of a typical shift of 1 eV) in 38 lines counted from another element's or from a metal's Fermi level. Our marks are 25% with nine right signs in ten for each of the first two groups, and 0.5 eV for the third. By those, the first misses. Without GeO₂'s values, whose miss led us to change Ge's PAW file, the first group was 0.29 eV (26.6%) off, and the first misses. 49 more measured values have no calculated one. A measured peak's assignment to a bonding is itself often inferred, and some were measured on another shell, as Ga's and Ge's 3d. Of the shifts in the first two groups, Si's 36 were 0.20 eV (10.8%) off. As a test of the frozen core, HSE06's shifts between gas molecules were set against all-electron ΔSCF in PySCF: Si 2p was, on average over 5 shifts, 0.26 eV (12%) too large. Each value is one atom's, in one small model, and atoms of one bonding differ by a few tenths of an eV in a glass. The core is frozen but for the hole."], "members": [{"member": "one of the stack's own Si–Si bonds, with 2 F, 0.6 Å into the Si from interface 1: Si104, bonded to the added F, with bonds to two O, one F and one Si", "note": "With the defect in charge 0, Si104 lies 1.5 Å from its own site in the clean stack.", "HSE06": 1.23, "r²SCAN": 1.26, "PBEsol": 1.14}, {"member": "one of the stack's own Si–Si bonds, with 2 F, 0.6 Å into the Si from interface 1: Si89, bonded to the added F, with bonds to two Si, one F and one O", "note": "With the defect in charge 0, Si104 lies 1.5 Å from its own site in the clean stack.", "HSE06": 1.23, "r²SCAN": 1.26, "PBEsol": 1.12}, {"member": "one of the stack's own Si–Si bonds, with 2 H, 0.6 Å into the Si from interface 1: Si104, bonded to the added H, with bonds to two O, one H and one Si", "note": "With the defect in charge 0, Si104 lies 1.6 Å from its own site in the clean stack.", "HSE06": 0.3, "r²SCAN": 0.33, "PBEsol": 0.28}, {"member": "one of the stack's own Si–Si bonds, with 2 H, 0.6 Å into the Si from interface 1: Si89, bonded to the added H, with bonds to two Si, one H and one O", "note": "With the defect in charge 0, Si104 lies 1.6 Å from its own site in the clean stack.", "HSE06": 0.26, "r²SCAN": 0.29, "PBEsol": 0.22}, {"member": "one of the stack's own Si–Si bonds, with F, 0.5 Å into the Si from interface 1: Si104, 0.6 Å from the defect's centre, with bonds to two O and two Si", "note": "With the defect in charge 0, the passivant has left the defect's own atoms, and bonds to Si125; the named bond is still whole, and another has broken.", "HSE06": 0.13, "r²SCAN": 0.13, "PBEsol": 0.11}, {"member": "one of the stack's own Si–Si bonds, with F, 0.5 Å into the Si from interface 1: Si89, 2.9 Å from the defect's centre, with bonds to three Si and one O", "note": "With the defect in charge 0, the passivant has left the defect's own atoms, and bonds to Si125; the named bond is still whole, and another has broken.", "HSE06": 0.05, "r²SCAN": 0.05, "PBEsol": 0.04}, {"member": "one of the stack's own Si–Si bonds, with H, 0.5 Å into the Si from interface 1: Si104, 0.7 Å from the defect's centre, with bonds to two O and two Si", "note": "With the defect in charge 0, the passivant has left the defect's own atoms, and bonds to Si125; the named bond is still whole, and another has broken.", "HSE06": 0.09, "r²SCAN": 0.09, "PBEsol": 0.07}, {"member": "one of the stack's own Si–Si bonds, with H, 0.5 Å into the Si from interface 1: Si125, bonded to the added H, with bonds to three O and one H", "note": "With the defect in charge 0, the passivant has left the defect's own atoms, and bonds to Si125; the named bond is still whole, and another has broken.", "HSE06": 0.15, "r²SCAN": 0.18}, {"member": "one of the stack's own Si–Si bonds, with H, 0.5 Å into the Si from interface 1: Si89, 3.0 Å from the defect's centre, with bonds to three Si and one O", "note": "With the defect in charge 0, the passivant has left the defect's own atoms, and bonds to Si125; the named bond is still whole, and another has broken.", "HSE06": 0.03, "r²SCAN": 0.03, "PBEsol": 0.03}, {"member": "one of the stack's own Si–Si bonds, with NH, 1.2 Å into the Si from interface 1: Si104, bonded to the added N, with bonds to two O, one N and one Si", "HSE06": 0.31, "r²SCAN": 0.35, "PBEsol": 0.29}, {"member": "one of the stack's own Si–Si bonds, with NH, 1.2 Å into the Si from interface 1: Si89, bonded to the added N, with bonds to two Si, one N and one O", "HSE06": 0.46, "r²SCAN": 0.5, "PBEsol": 0.43}, {"member": "one of the stack's own Si–Si bonds, with O, 1.5 Å into the Si from interface 1: Si104, bonded to the added O, with bonds to three O and one Si", "HSE06": 0.98, "r²SCAN": 1.01, "PBEsol": 0.92}, {"member": "one of the stack's own Si–Si bonds, with O, 1.5 Å into the Si from interface 1: Si89, bonded to the added O, with bonds to two O and two Si", "HSE06": 0.95, "r²SCAN": 0.98, "PBEsol": 0.87}, {"member": "one of the stack's own Si–Si bonds, with S, 1.5 Å into the Si from interface 1: Si104, bonded to the added S, with bonds to two O, one S and one Si", "HSE06": 0.71, "r²SCAN": 0.71, "PBEsol": 0.64}, {"member": "one of the stack's own Si–Si bonds, with S, 1.5 Å into the Si from interface 1: Si89, bonded to the added S, with bonds to two Si, one O and one S", "HSE06": 0.59, "r²SCAN": 0.6, "PBEsol": 0.52}], "agreement": {"margin": 0.1, "all methods": {"on_each_member's_sign": {"agree": 12, "disagree": 0, "too_close_to_tell": 3}, "on_each_pair's_order": {"agree": 90, "disagree": 0, "too_close_to_tell": 15}}, "r²SCAN against HSE06": {"on_each_member's_sign": {"agree": 12, "disagree": 0, "too_close_to_tell": 3}, "on_each_pair's_order": {"agree": 90, "disagree": 0, "too_close_to_tell": 15}, "mean_difference": 0.02, "mean_absolute_difference_as_percent_of_the_mean_size": 4.0, "mean_absolute_difference_in_changes_between_members_as_percent_of_their_mean_size": 3.6}, "PBEsol against HSE06": {"on_each_member's_sign": {"agree": 11, "disagree": 0, "too_close_to_tell": 3}, "on_each_pair's_order": {"agree": 79, "disagree": 0, "too_close_to_tell": 12}, "mean_difference": -0.0457, "mean_absolute_difference_as_percent_of_the_mean_size": 8.7, "mean_absolute_difference_in_changes_between_members_as_percent_of_their_mean_size": 7.9}}}, {"quantity": "the change that the defect makes in an atom's O 1s binding energy, in eV, with the defect in charge −1", "methods_and_checks": ["XPS binding energies by ΔSCF in VASP 6.6.1, with plane waves to 420 eV and PAW potentials, in the screened hybrid HSE06, the meta-GGA r²SCAN and the GGA PBEsol, each self-consistent. A binding energy is the total energy with one core electron taken from one atom, less the ground state's, with the atoms held. The valence electrons relax about the hole. The hole is spherical and has no spin, and the other core electrons are frozen, so there are no multiplets, spin–orbit splittings, satellites or widths. The structures were relaxed beforehand in our DFT code's HSE06. The runs have the one k-point (¼, ¼, ¼). The electron leaves the cell, and the hole's periodic images are removed by this study's own solution of Komsa and Pasquarello's model, with the layers' calculated optical permittivities. That leaves a lone hole at its nearest interface, with the thick layer on each side going on for ever, and with any layer of under 8.5 Å between them as it is. No layer has free carriers. The defect has the lowest form that a search found near its site, from starts that were built by rule or proposed by learned potentials. It's named as it was built, and its bonds show what it became. Only a few of the added and near atoms have a hole. Most near ones were picked for a bond to an added atom or for the largest change of their potential in our DFT code, so they aren't typical. Each charge has the spin that a search for lower electronic states found in our DFT code, and keeps it with the hole. Of the charges that stayed at the defect, those given are up to three that HSE06 has lowest as the Fermi level crosses the gap of Si, with the one at its top, and the neutral one of a bare O vacancy. None under −4 was tried, and those over +4 only for some impurities and added protons. The defect's own images are removed by that model too, with static permittivities, and its cell is lined up with the clean stack at the far atoms. Each binding energy is calculated as a difference from the same line in a gas, and put on an absolute scale by the measured O 1s at 539.9 eV in H₂O (as given in Huang, J. Chem. Theory Comput., 20, 7990, 2024). A shift uses no measured value. The valence edge of Si is its bulk's, at the layer's middle in the clean stack, in each functional's own bands, and a crystal's includes spin–orbit coupling. Its distance from this cell's last filled level is our DFT code's, with r²SCAN's for PBEsol. A measurement from the Fermi level is higher by that level's height over the edge. Against measurements, this study's HSE06 values (r²SCAN's at metals) were off on average by 0.32 eV (28.4%) in 55 shifts of atoms at interfaces or defects (with the right sign in 50 of the 51 of 0.3 eV or more), 0.33 eV (12.1%) in 16 shifts between layers (with the right sign in 16 of the 16 of 0.3 eV or more) and 0.42 eV (42% of a typical shift of 1 eV) in 38 lines counted from another element's or from a metal's Fermi level. Our marks are 25% with nine right signs in ten for each of the first two groups, and 0.5 eV for the third. By those, the first misses. Without GeO₂'s values, whose miss led us to change Ge's PAW file, the first group was 0.29 eV (26.6%) off, and the first misses. 49 more measured values have no calculated one. A measured peak's assignment to a bonding is itself often inferred, and some were measured on another shell, as Ga's and Ge's 3d. Of the shifts in the first two groups, O's 12 were 0.50 eV (32.1%) off. As a test of the frozen core, HSE06's shifts between gas molecules were set against all-electron ΔSCF in PySCF: O 1s was, on average over 15 shifts, 0.02 eV (1%) off. Each value is one atom's, in one small model, and atoms of one bonding differ by a few tenths of an eV in a glass. The core is frozen but for the hole."], "members": [{"member": "one of the stack's own Si–Si bonds, with F, 0.4 Å into the Si from interface 1: O200, 5.2 Å from the defect's centre, with bonds to two Si", "note": "With the defect in charge −1, the passivant has left the defect's own atoms, and bonds to Si125; the named bond is still whole, and another has broken.", "HSE06": -0.66, "r²SCAN": -0.63, "PBEsol": -0.54}, {"member": "one of the stack's own Si–Si bonds, with H, 0.5 Å into the Si from interface 1: O107, 3.9 Å from the defect's centre, with bonds to two Si", "note": "With the defect in charge −1, the passivant has left the defect's own atoms, and bonds to Si125; the named bond is still whole, and another has broken.", "HSE06": -0.31, "r²SCAN": -0.29, "PBEsol": -0.24}], "agreement": {"margin": 0.1, "all methods": {"on_each_member's_sign": {"agree": 2, "disagree": 0}, "on_each_pair's_order": {"agree": 1, "disagree": 0}}, "r²SCAN against HSE06": {"on_each_member's_sign": {"agree": 2, "disagree": 0}, "on_each_pair's_order": {"agree": 1, "disagree": 0}, "mean_difference": 0.025, "mean_absolute_difference_as_percent_of_the_mean_size": 5.2, "mean_absolute_difference_in_changes_between_members_as_percent_of_their_mean_size": 2.9}, "PBEsol against HSE06": {"on_each_member's_sign": {"agree": 2, "disagree": 0}, "on_each_pair's_order": {"agree": 1, "disagree": 0}, "mean_difference": 0.095, "mean_absolute_difference_as_percent_of_the_mean_size": 19.6, "mean_absolute_difference_in_changes_between_members_as_percent_of_their_mean_size": 14.3}}}, {"quantity": "the change that the defect makes in an atom's Si 2p binding energy, in eV, with the defect in charge −1", "methods_and_checks": ["XPS binding energies by ΔSCF in VASP 6.6.1, with plane waves to 420 eV and PAW potentials, in the screened hybrid HSE06, the meta-GGA r²SCAN and the GGA PBEsol, each self-consistent. A binding energy is the total energy with one core electron taken from one atom, less the ground state's, with the atoms held. The valence electrons relax about the hole. The hole is spherical and has no spin, and the other core electrons are frozen, so there are no multiplets, spin–orbit splittings, satellites or widths. The structures were relaxed beforehand in our DFT code's HSE06. The runs have the one k-point (¼, ¼, ¼). The electron leaves the cell, and the hole's periodic images are removed by this study's own solution of Komsa and Pasquarello's model, with the layers' calculated optical permittivities. That leaves a lone hole at its nearest interface, with the thick layer on each side going on for ever, and with any layer of under 8.5 Å between them as it is. No layer has free carriers. The defect has the lowest form that a search found near its site, from starts that were built by rule or proposed by learned potentials. It's named as it was built, and its bonds show what it became. Only a few of the added and near atoms have a hole. Most near ones were picked for a bond to an added atom or for the largest change of their potential in our DFT code, so they aren't typical. Each charge has the spin that a search for lower electronic states found in our DFT code, and keeps it with the hole. Of the charges that stayed at the defect, those given are up to three that HSE06 has lowest as the Fermi level crosses the gap of Si, with the one at its top, and the neutral one of a bare O vacancy. None under −4 was tried, and those over +4 only for some impurities and added protons. The defect's own images are removed by that model too, with static permittivities, and its cell is lined up with the clean stack at the far atoms. Each binding energy is calculated as a difference from the same line in a gas, and put on an absolute scale by the measured Si 2p at 107.3 eV in SiH₄ (as given in Ozaki, arXiv:1607.05544, 2016). A shift uses no measured value. The valence edge of Si is its bulk's, at the layer's middle in the clean stack, in each functional's own bands, and a crystal's includes spin–orbit coupling. Its distance from this cell's last filled level is our DFT code's, with r²SCAN's for PBEsol. A measurement from the Fermi level is higher by that level's height over the edge. Against measurements, this study's HSE06 values (r²SCAN's at metals) were off on average by 0.32 eV (28.4%) in 55 shifts of atoms at interfaces or defects (with the right sign in 50 of the 51 of 0.3 eV or more), 0.33 eV (12.1%) in 16 shifts between layers (with the right sign in 16 of the 16 of 0.3 eV or more) and 0.42 eV (42% of a typical shift of 1 eV) in 38 lines counted from another element's or from a metal's Fermi level. Our marks are 25% with nine right signs in ten for each of the first two groups, and 0.5 eV for the third. By those, the first misses. Without GeO₂'s values, whose miss led us to change Ge's PAW file, the first group was 0.29 eV (26.6%) off, and the first misses. 49 more measured values have no calculated one. A measured peak's assignment to a bonding is itself often inferred, and some were measured on another shell, as Ga's and Ge's 3d. Of the shifts in the first two groups, Si's 36 were 0.20 eV (10.8%) off. As a test of the frozen core, HSE06's shifts between gas molecules were set against all-electron ΔSCF in PySCF: Si 2p was, on average over 5 shifts, 0.26 eV (12%) too large. Each value is one atom's, in one small model, and atoms of one bonding differ by a few tenths of an eV in a glass. The core is frozen but for the hole."], "members": [{"member": "one of the stack's own Si–Si bonds, with F, 0.4 Å into the Si from interface 1: Si104, 0.7 Å from the defect's centre, with bonds to two O and two Si", "note": "With the defect in charge −1, the passivant has left the defect's own atoms, and bonds to Si125; the named bond is still whole, and another has broken.", "HSE06": -0.36, "r²SCAN": -0.34, "PBEsol": -0.28}, {"member": "one of the stack's own Si–Si bonds, with F, 0.4 Å into the Si from interface 1: Si89, 2.9 Å from the defect's centre, with bonds to three Si and one O", "note": "With the defect in charge −1, the passivant has left the defect's own atoms, and bonds to Si125; the named bond is still whole, and another has broken.", "HSE06": -0.32, "r²SCAN": -0.31, "PBEsol": -0.26}, {"member": "one of the stack's own Si–Si bonds, with H, 0.5 Å into the Si from interface 1: Si104, 0.7 Å from the defect's centre, with bonds to two O and two Si", "note": "With the defect in charge −1, the passivant has left the defect's own atoms, and bonds to Si125; the named bond is still whole, and another has broken.", "HSE06": -0.39, "r²SCAN": -0.37, "PBEsol": -0.31}, {"member": "one of the stack's own Si–Si bonds, with H, 0.5 Å into the Si from interface 1: Si125, bonded to the added H, with bonds to three O and one H", "note": "With the defect in charge −1, the passivant has left the defect's own atoms, and bonds to Si125; the named bond is still whole, and another has broken.", "HSE06": -0.54, "r²SCAN": -0.5, "PBEsol": -0.45}, {"member": "one of the stack's own Si–Si bonds, with H, 0.5 Å into the Si from interface 1: Si89, 3.0 Å from the defect's centre, with bonds to three Si and one O", "note": "With the defect in charge −1, the passivant has left the defect's own atoms, and bonds to Si125; the named bond is still whole, and another has broken.", "HSE06": -0.33, "r²SCAN": -0.32, "PBEsol": -0.27}], "agreement": {"margin": 0.1, "all methods": {"on_each_member's_sign": {"agree": 5, "disagree": 0}, "on_each_pair's_order": {"agree": 4, "disagree": 0, "too_close_to_tell": 6}}, "r²SCAN against HSE06": {"on_each_member's_sign": {"agree": 5, "disagree": 0}, "on_each_pair's_order": {"agree": 4, "disagree": 0, "too_close_to_tell": 6}, "mean_difference": 0.02, "mean_absolute_difference_as_percent_of_the_mean_size": 5.2, "mean_absolute_difference_in_changes_between_members_as_percent_of_their_mean_size": null}, "PBEsol against HSE06": {"on_each_member's_sign": {"agree": 5, "disagree": 0}, "on_each_pair's_order": {"agree": 4, "disagree": 0, "too_close_to_tell": 6}, "mean_difference": 0.074, "mean_absolute_difference_as_percent_of_the_mean_size": 19.1, "mean_absolute_difference_in_changes_between_members_as_percent_of_their_mean_size": null}}}, {"quantity": "the change that the defect makes in an atom's O 1s binding energy, in eV, with the defect in charge +1", "methods_and_checks": ["XPS binding energies by ΔSCF in VASP 6.6.1, with plane waves to 420 eV and PAW potentials, in the screened hybrid HSE06, the meta-GGA r²SCAN and the GGA PBEsol, each self-consistent. A binding energy is the total energy with one core electron taken from one atom, less the ground state's, with the atoms held. The valence electrons relax about the hole. The hole is spherical and has no spin, and the other core electrons are frozen, so there are no multiplets, spin–orbit splittings, satellites or widths. The structures were relaxed beforehand in our DFT code's HSE06. The runs have the one k-point (¼, ¼, ¼). The electron leaves the cell, and the hole's periodic images are removed by this study's own solution of Komsa and Pasquarello's model, with the layers' calculated optical permittivities. That leaves a lone hole at its nearest interface, with the thick layer on each side going on for ever, and with any layer of under 8.5 Å between them as it is. No layer has free carriers. The defect has the lowest form that a search found near its site, from starts that were built by rule or proposed by learned potentials. It's named as it was built, and its bonds show what it became. Only a few of the added and near atoms have a hole. Most near ones were picked for a bond to an added atom or for the largest change of their potential in our DFT code, so they aren't typical. Each charge has the spin that a search for lower electronic states found in our DFT code, and keeps it with the hole. Of the charges that stayed at the defect, those given are up to three that HSE06 has lowest as the Fermi level crosses the gap of Si, with the one at its top, and the neutral one of a bare O vacancy. None under −4 was tried, and those over +4 only for some impurities and added protons. The defect's own images are removed by that model too, with static permittivities, and its cell is lined up with the clean stack at the far atoms. Each binding energy is calculated as a difference from the same line in a gas, and put on an absolute scale by the measured O 1s at 539.9 eV in H₂O (as given in Huang, J. Chem. Theory Comput., 20, 7990, 2024). A shift uses no measured value. The valence edge of Si is its bulk's, at the layer's middle in the clean stack, in each functional's own bands, and a crystal's includes spin–orbit coupling. Its distance from this cell's last filled level is our DFT code's, with r²SCAN's for PBEsol. A measurement from the Fermi level is higher by that level's height over the edge. Against measurements, this study's HSE06 values (r²SCAN's at metals) were off on average by 0.32 eV (28.4%) in 55 shifts of atoms at interfaces or defects (with the right sign in 50 of the 51 of 0.3 eV or more), 0.33 eV (12.1%) in 16 shifts between layers (with the right sign in 16 of the 16 of 0.3 eV or more) and 0.42 eV (42% of a typical shift of 1 eV) in 38 lines counted from another element's or from a metal's Fermi level. Our marks are 25% with nine right signs in ten for each of the first two groups, and 0.5 eV for the third. By those, the first misses. Without GeO₂'s values, whose miss led us to change Ge's PAW file, the first group was 0.29 eV (26.6%) off, and the first misses. 49 more measured values have no calculated one. A measured peak's assignment to a bonding is itself often inferred, and some were measured on another shell, as Ga's and Ge's 3d. Of the shifts in the first two groups, O's 12 were 0.50 eV (32.1%) off. As a test of the frozen core, HSE06's shifts between gas molecules were set against all-electron ΔSCF in PySCF: O 1s was, on average over 15 shifts, 0.02 eV (1%) off. Each value is one atom's, in one small model, and atoms of one bonding differ by a few tenths of an eV in a glass. The core is frozen but for the hole."], "members": [{"member": "one of the stack's own Si–Si bonds, with F, 0.6 Å into the Si from interface 1: O200, 5.3 Å from the defect's centre, with bonds to two Si", "note": "With the defect in charge +1, the passivant has left the defect's own atoms, and bonds to Si125; the named bond is still whole, and another has broken.", "HSE06": 0.34}, {"member": "one of the stack's own Si–Si bonds, with H, 1.1 Å into the Si from interface 1: O107, 2.1 Å from the defect's centre, with bonds to three Si", "note": "With the defect in charge +1, the named bond is still whole, and another has broken.", "HSE06": 2.17, "r²SCAN": 2.12, "PBEsol": 1.93}]}, {"quantity": "the change that the defect makes in an atom's Si 2p binding energy, in eV, with the defect in charge +1", "methods_and_checks": ["XPS binding energies by ΔSCF in VASP 6.6.1, with plane waves to 420 eV and PAW potentials, in the screened hybrid HSE06, the meta-GGA r²SCAN and the GGA PBEsol, each self-consistent. A binding energy is the total energy with one core electron taken from one atom, less the ground state's, with the atoms held. The valence electrons relax about the hole. The hole is spherical and has no spin, and the other core electrons are frozen, so there are no multiplets, spin–orbit splittings, satellites or widths. The structures were relaxed beforehand in our DFT code's HSE06. The runs have the one k-point (¼, ¼, ¼). The electron leaves the cell, and the hole's periodic images are removed by this study's own solution of Komsa and Pasquarello's model, with the layers' calculated optical permittivities. That leaves a lone hole at its nearest interface, with the thick layer on each side going on for ever, and with any layer of under 8.5 Å between them as it is. No layer has free carriers. The defect has the lowest form that a search found near its site, from starts that were built by rule or proposed by learned potentials. It's named as it was built, and its bonds show what it became. Only a few of the added and near atoms have a hole. Most near ones were picked for a bond to an added atom or for the largest change of their potential in our DFT code, so they aren't typical. Each charge has the spin that a search for lower electronic states found in our DFT code, and keeps it with the hole. Of the charges that stayed at the defect, those given are up to three that HSE06 has lowest as the Fermi level crosses the gap of Si, with the one at its top, and the neutral one of a bare O vacancy. None under −4 was tried, and those over +4 only for some impurities and added protons. The defect's own images are removed by that model too, with static permittivities, and its cell is lined up with the clean stack at the far atoms. Each binding energy is calculated as a difference from the same line in a gas, and put on an absolute scale by the measured Si 2p at 107.3 eV in SiH₄ (as given in Ozaki, arXiv:1607.05544, 2016). A shift uses no measured value. The valence edge of Si is its bulk's, at the layer's middle in the clean stack, in each functional's own bands, and a crystal's includes spin–orbit coupling. Its distance from this cell's last filled level is our DFT code's, with r²SCAN's for PBEsol. A measurement from the Fermi level is higher by that level's height over the edge. Against measurements, this study's HSE06 values (r²SCAN's at metals) were off on average by 0.32 eV (28.4%) in 55 shifts of atoms at interfaces or defects (with the right sign in 50 of the 51 of 0.3 eV or more), 0.33 eV (12.1%) in 16 shifts between layers (with the right sign in 16 of the 16 of 0.3 eV or more) and 0.42 eV (42% of a typical shift of 1 eV) in 38 lines counted from another element's or from a metal's Fermi level. Our marks are 25% with nine right signs in ten for each of the first two groups, and 0.5 eV for the third. By those, the first misses. Without GeO₂'s values, whose miss led us to change Ge's PAW file, the first group was 0.29 eV (26.6%) off, and the first misses. 49 more measured values have no calculated one. A measured peak's assignment to a bonding is itself often inferred, and some were measured on another shell, as Ga's and Ge's 3d. Of the shifts in the first two groups, Si's 36 were 0.20 eV (10.8%) off. As a test of the frozen core, HSE06's shifts between gas molecules were set against all-electron ΔSCF in PySCF: Si 2p was, on average over 5 shifts, 0.26 eV (12%) too large. Each value is one atom's, in one small model, and atoms of one bonding differ by a few tenths of an eV in a glass. The core is frozen but for the hole."], "members": [{"member": "one of the stack's own Si–Si bonds, with F, 0.6 Å into the Si from interface 1: Si104, 0.6 Å from the defect's centre, with bonds to two O and two Si", "note": "With the defect in charge +1, the passivant has left the defect's own atoms, and bonds to Si125; the named bond is still whole, and another has broken.", "HSE06": 0.55, "r²SCAN": 0.41}, {"member": "one of the stack's own Si–Si bonds, with F, 0.6 Å into the Si from interface 1: Si89, 2.9 Å from the defect's centre, with bonds to three Si and one O", "note": "With the defect in charge +1, the passivant has left the defect's own atoms, and bonds to Si125; the named bond is still whole, and another has broken.", "HSE06": 0.38, "r²SCAN": 0.31, "PBEsol": 0.22}, {"member": "one of the stack's own Si–Si bonds, with H, 1.1 Å into the Si from interface 1: Si104, 1.8 Å from the defect's centre, with bonds to two O and two Si", "note": "With the defect in charge +1, the named bond is still whole, and another has broken.", "HSE06": 0.49, "r²SCAN": 0.47, "PBEsol": 0.4}, {"member": "one of the stack's own Si–Si bonds, with H, 1.1 Å into the Si from interface 1: Si125, 5.8 Å from the defect's centre, with bonds to three O and one Si", "note": "With the defect in charge +1, the named bond is still whole, and another has broken.", "HSE06": 0.22, "r²SCAN": 0.2, "PBEsol": 0.16}, {"member": "one of the stack's own Si–Si bonds, with H, 1.1 Å into the Si from interface 1: Si89, bonded to the added H, with bonds to two Si, one H and one O", "note": "With the defect in charge +1, the named bond is still whole, and another has broken.", "HSE06": 0.94, "r²SCAN": 0.87, "PBEsol": 0.7}], "agreement": {"margin": 0.1, "all methods": {"on_each_member's_sign": {"agree": 5, "disagree": 0}, "on_each_pair's_order": {"agree": 7, "disagree": 0, "too_close_to_tell": 3}}, "r²SCAN against HSE06": {"on_each_member's_sign": {"agree": 5, "disagree": 0}, "on_each_pair's_order": {"agree": 8, "disagree": 0, "too_close_to_tell": 2}, "mean_difference": -0.064, "mean_absolute_difference_as_percent_of_the_mean_size": 12.4, "mean_absolute_difference_in_changes_between_members_as_percent_of_their_mean_size": 18.0}, "PBEsol against HSE06": {"on_each_member's_sign": {"agree": 4, "disagree": 0}, "on_each_pair's_order": {"agree": 5, "disagree": 0, "too_close_to_tell": 1}, "mean_difference": -0.137, "mean_absolute_difference_as_percent_of_the_mean_size": 27.1, "mean_absolute_difference_in_changes_between_members_as_percent_of_their_mean_size": 26.9}}}]}